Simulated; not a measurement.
{"formula": "Cu2InGaSe4", "space_group": "I-4", "property": "surface energy and band edges", "of": {"face": "(1 0 1)", "terminations": ["Cu, with Se at 0.53 Å and Cu at 1.28 Å beneath it as cut", "Se, with Ga at 0.75 Å beneath it as cut"]}, "method": {"name": "r²SCAN on a slab, with HSE06 for the band edges that are marked so", "program": "dft", "known_error": "In our tests on ten faces, ionisation energies were on average 0.4 eV off in HSE06 and 0.8 in r²SCAN, and up to 1.1 and 1.7 too low (MgO), and seven faces' affinities 0.3 and 0.4 eV off on average, and up to 0.9 and 1.2; the surface energy is untested."}, "notes": ["The cut breaks 8.3 Cu–Se (2.41 to 2.43 Å) and 2.8 Ga–Se (2.44 Å) bonds per nm², for the two new faces together.", "The slab's two sides differ, so its energy and stress are their means, and any pair of numbers is in the order of the terminations.", "The slab is bare and stoichiometric. A learned potential (PET-OMat) chose its cut and starting positions, from which r²SCAN relaxed it, with its middle held. A reconstruction may have been missed.", "The remaining notes are on the crystal's structure and ground state.", "r²SCAN puts Cu's and Ag's filled d levels too high, so such a compound's gap is typically 0.6 to 1.1 eV too narrow, and can close."], "caution": "Some of these results are doubtful; see the notes after them.", "values": {"mean_surface_energy_J_per_m2": 0.43, "ionisation_energy_eV": [5.07, 5.16], "electron_affinity_eV": [4.76, 4.85], "ionisation_energy_hse06_eV": [5.63, 5.69], "electron_affinity_hse06_eV": [4.55, 4.61], "mean_tensile_surface_stress_averaged_over_directions_N_per_m": 0.1, "outer_atoms_move_out_from_slab_middle_A": [{"Cu": -0.96}, {"Se": -0.09}]}, "structure": {"cell": {"a": 5.702, "c": 11.402}, "sites": [["Cu", "2a", 0, 0, 0], ["Cu", "2c", 0, 0.5, 0.25], ["In", "2b", 0, 0, 0.5], ["Ga", "2d", 0, 0.5, 0.75], ["Se", "8g", 0.2337, 0.2356, 0.1309]], "relaxed_in": "r²SCAN", "starting_structure": "a calculated one from the Materials Project", "slab": {"atoms": 32, "thickness_A": 20.4, "surface_cell": {"a": 5.7, "b": 6.98, "gamma": 114.1}}}, "ground_state": {"method": "r²SCAN", "program": "dft", "energy_above_hull_meV_per_atom": 4, "magnetic_order": "none"}, "notes_on_the_results": {"notes": ["Relaxing moves Cu atoms by up to 1.2 Å, so the values are of a face that has rearranged, and may no longer end as it was cut.", "Another cut of this face gives 0.45 J/m², as the mean of its two sides."]}, "run_times": {"this_property": ["The learned potential PET-OMat, first guess at the structure, which DFT may not use (8 atoms): 11 s on 4 vCPUs (AMD EPYC).", "The learned potential PET-OMat, screening and relaxations of candidate slabs, 4 runs (at most 128 atoms): from 63 s (1 face) to 6.0 min (14 faces) on 16 vCPUs, summing to 9.6 min.", "r²SCAN single point, 26 runs: from 22 s (48 atoms, 3 k-points, cell with vacuum) to 16 min (144 atoms, 20 k-points, cell with vacuum) on 16 vCPUs (AMD EPYC), summing to 74 min.", "r²SCAN single point, 7 runs: from 27 s (8 atoms, 225 k-points) to 55 s (24 atoms, 9 k-points, cell with vacuum) on 4 vCPUs (AMD EPYC), summing to 4.7 min.", "r²SCAN relaxation in a fixed cell, 10 runs (cell with vacuum): from 40 s (24 atoms, 16 k-points, 5 steps) to 9.7 min (96 atoms, 14 k-points, 6 steps) on 16 vCPUs, summing to 25 min.", "r²SCAN relaxation in a fixed cell (144 atoms, 14 k-points, cell with vacuum, 7 steps): 10 min on 32 vCPUs (AMD EPYC).", "r²SCAN single point with band energies, 5 runs (cell with vacuum): from 78 s (32 atoms, 25 k-points, bands at 29 k-points) to 25 min (144 atoms, 20 k-points, bands at 14 k-points) on 16 vCPUs, summing to 36 min.", "r²SCAN single point with band energies, 2 runs (8 atoms, bands at 1 k-point): 11 s (75 k-points) and 12 s (5×5×5 k-mesh) on 4 vCPUs (AMD EPYC).", "HSE06 single point (8 atoms, 75 k-points): 21 s on 16 vCPUs (AMD EPYC).", "HSE06 single point, 4 runs (cell with vacuum): from 8.1 min (24 atoms, 9 k-points) to 42 min (48 atoms, 3 k-points) on 16 vCPUs (AMD EPYC), summing to 68 min.", "Together these used 63 vCPU-hours.", "These runs were for 6 cuts of its faces together."]}}